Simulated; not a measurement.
{"formula": "BiInF6", "space_group": "R-3", "property": "electronic permittivity and Born charges", "method": {"name": "HSE06 perturbation theory, with the ions held, on the structure from r²SCAN", "program": "dft", "known_error": "In our tests of HSE06 on 19 crystals without moments, the electronic permittivity was typically 2% from the measured one, and at worst 35% too low."}, "notes": ["The indices and the reflectance, at normal incidence, hold well below the gap and above the vibrations, and the polarisability is by Clausius and Mossotti's relation. A single permittivity is a mean over directions, and the single index and the reflectance follow from the mean electronic permittivity. The principal indices are listed lowest first, and the birefringence is their spread.", "Tensors have x along a and y in the plane of a and b, and a Born tensor is that of the atom at its site's listed position, with a row for each direction of the field.", "The structure's stability wasn't tested in HSE06.", "The values leave out spin–orbit coupling.", "The remaining notes are on the crystal's structure and ground state.", "Without spin–orbit coupling, the gap in r²SCAN of a compound of Pb, Bi or Po can be far wider than the real one, as it is in PbTe and Bi₂Te₃.", "With spin–orbit coupling a gap in r²SCAN is usually too narrow, so it needn't be nearer the real one than the gap without."], "values": {"electronic_permittivity": 2.4, "refractive_index": 1.55, "principal_refractive_indices": [1.539, 1.539, 1.567], "birefringence": 0.028, "reflectance_below_the_gap": 0.046, "electronic_polarisability_Å3_per_formula_unit": 10.3, "electronic_permittivity_tensor": [[2.37, 0, 0], [0, 2.37, 0], [0, 0, 2.46]], "born_charges_e": [{"site": "Bi", "mean": 4.17, "tensor": [[4.08, -0.31, 0], [0.31, 4.08, 0], [0, 0, 4.35]]}, {"site": "In", "mean": 3.54, "tensor": [[3.42, 0.51, 0], [-0.51, 3.42, 0], [0, 0, 3.79]]}, {"site": "F", "mean": -1.28, "tensor": [[-1.63, -0.42, 0.86], [-0.35, -0.87, 0.38], [0.83, 0.36, -1.36]]}]}, "structure": {"cell": {"a": 5.523, "c": 15.387}, "sites": [["Bi", "3a", 0, 0, 0], ["In", "3b", 0, 0, 0.5], ["F", "18f", 0.0174, 0.3759, 0.2464]], "relaxed_in": "r²SCAN", "starting_structure": "a calculated one from the Alexandria database"}, "ground_state": {"method": "r²SCAN", "program": "dft", "energy_above_hull_meV_per_atom": 52, "magnetic_order": "none"}, "run_times": {"this_property": ["HSE06 single point (8 atoms, 25 k-points): 8 s on 16 vCPUs (AMD EPYC).", "HSE06 DFPT permittivity and Born charges with their ground state (8 atoms, 25 k-points, further k-points of its own for the field's response): 21 s on 16 vCPUs (AMD EPYC).", "Together these used 7.7 vCPU-minutes."]}}